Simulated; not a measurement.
{"formula": "Ag6Te2Se", "space_group": "C2/m", "property": "optical response and colour of a metal", "method": {"name": "r²SCAN", "program": "dft", "known_error": "In our tests on 21 metals, its reflectance near 633 nm missed the measured one by 4 percentage points in the median, but by 19 to 28 in copper, TiN and AuAl₂, and in an earlier test by 38 in VN."}, "notes": ["The spectrum is that of independent particles, without local fields or spin–orbit coupling. The free electrons' damping isn't calculated, but taken as 0.1 eV. The transitions between bands are smeared by 0.1 eV, and their lifetimes, which would smooth peaks and dips, are left out.", "A reflectance is a flat surface's at normal incidence, and the colour is that of its mirror reflection in daylight. They and ε are means over polarisations. The film is free-standing and has that mean ε, and the sunlight is AM1.5G. The sphere is far smaller than the wavelength, and a value for a range is a mean over photon energy. The dip is the lowest clear local minimum from 390 to 750 nm, and its place is only rough.", "r²SCAN puts the filled d bands of Ag too high, so any transitions from them begin too low, in a true metal by some tenths of an eV.", "The remaining notes are on the crystal's structure and ground state.", "r²SCAN puts Cu's and Ag's filled d levels too high, so such a compound's gap is typically 0.6 to 1.1 eV too narrow, and can close."], "structure": {"cell": {"a": 14.852, "b": 6.236, "c": 4.807, "beta": 107.61}, "sites": [["Ag", "4g", 0, 0.2439, 0], ["Ag", "8j", 0.1613, 0.2377, 0.7622], ["Te", "4i", 0.3314, 0, 0.7487], ["Se", "2c", 0, 0, 0.5]], "relaxed_in": "r²SCAN", "starting_structure": "a calculated one from the Alexandria database"}, "values": {"unscreened_plasma_energy_of_free_electrons_eV": null, "polarisation_of_plasmon_and_onset": "none, as they are those of the mean ε", "lowest_plasmon_eV": null, "interband_onset_eV": null, "reflectance_percent": {"450 nm": 32, "550 nm": 33, "633 nm": 34, "650 nm": 34}, "permittivity_at_633_nm": {"ε1": 8.3, "ε2": 8.9}, "dip_in_reflectance": {"wavelength_nm": 480, "reflectance_percent": 31}, "interband_ε2": {"0.5 eV": 4.9, "0.75 eV": 4.4, "1 eV": 5.3, "1.25 eV": 9.2, "1.5 eV": 12, "2 eV": 8.8, "3 eV": 7.7, "5 eV": 8.7}, "colour_CIELAB": {"L*": 64, "a*": 0, "b*": 2, "C*": 2}, "sunlight_absorbed_by_an_opaque_piece_percent": 64, "daylight_through_a_10_nm_film_percent": 44, "width_of_hyperbolic_range_eV": 0.0, "absorption_of_a_small_sphere_in_water_um2_per_um3": {"400 to 700 nm": 11, "700 to 1350 nm": 3.9}, "mean_interband_ε2_from_800_to_2500_nm": 7.0}, "ground_state": {"method": "r²SCAN", "program": "dft", "energy_above_hull_meV_per_atom": 32, "magnetic_order": "none"}, "notes_on_the_results": {"notes": ["In this method it is a semimetal, whose few free carriers depend on how the Fermi level is smeared. Their plasma energy comes out about 0.3 eV (0.3 nearly perpendicular to the bc plane, 0.3 along b and 0.2 at 8° from c), which is too rough to count as a value, and the plasmon gets none either.", "Up to 8 eV, the mean ε₂ of the transitions between bands has local peaks of 12 at 1.5 eV and 12 at 4.2 eV. It is already over 1 at 0.3 eV, the lowest energy that is looked at, so no onset is given.", "At 633 nm, by axis, ε is 6.9 + 6.3i along b, 7.0 + 8.2i nearly perpendicular to the bc plane and 11 + 12i at 4° from c. Depending on the polarisation, the reflectance runs from 29 to 41%, a contrast of 12 points.", "The absorption of a small sphere of it in water has no strong, clear peak between 0.5 and 5 eV, but rises to 54 μm² per μm³ by 5 eV. The sphere's plasmon needs ε₁ near −3.5 and a small ε₂.", "From 4.35 eV to 5.54 eV, ε₁ is negative for one polarisation and positive for another, and that is the widest of several such stretches. But to count as hyperbolic it has to be larger in size than ε₂ in both, and no such range is 0.05 eV wide. Within that stretch it comes nearest at 5.08 eV, where ε is −1.4 + 9.6i perpendicular to the bc plane and 1.3 + 8.8i along b."]}, "run_times": {"this_property": ["r²SCAN single point with independent-particle optics (9 atoms, 320 k-points, 60 empty bands): 23 min on 16 vCPUs (AMD EPYC)."]}}